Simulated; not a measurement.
{"material": "amorphous P₀.₉Hf₀.₁O₂.₄₅ on Ge", "family": "amorphous insulators on silicon, germanium and other cubic channels", "design": {"channel": "Ge", "host": "P", "guest": "Hf", "share": 0.1, "nitrogen": 0}, "what": "one cell of amorphous P₀.₉Hf₀.₁O₂.₄₅", "formula": "Hf3O76P28", "method": "Quenched from the melt with the learned potential PET-MAD, which also gave the vibrations, and relaxed with its cell in r²SCAN (our DFT code). The gap with vibrations is from one snapshot, so its difference from the gap at rest is noisy. A gap is at Γ. It passes over one filled level for every 20 anions, and up to as many empty ones that are spread over fewer than ten atoms. The optical permittivity is from r²SCAN in VASP.", "check_against_measurements": {"summary": "This method failed its check, against internal photoemission from one group on 12 channels and photoemission from seven groups on silicon. Between channels, a change in the insulator's conduction edge over the channel's valence edge was 0.68 eV off (root mean square), where 0.5 was allowed and predicting no change gives 0.70. A change of insulator was 0.69 eV off for electrons, against 0.64, and 0.87 for holes, against 0.92. Without silica, both were about twice as far off as predicting no change. Against internal photoemission, the conduction edges of insulators other than silica lay 0.5 eV too low on silicon, on average, and 0.5 eV too high on germanium. Barriers for holes were 0.7 eV too high on average, and Al₂O₃'s and HfO₂'s on silicon 0.9 to 2.3 eV too high. Nine of the alloy channels weren't compared, SiGe among them. The channel's gap, which the barrier for electrons subtracts, is unchecked, as are the density, the permittivity and the bonds.", "properties": {}}, "caveats": ["By our own rule, a cell is partly crystallised if its cations' strongest Bragg peak is over half a perfect crystal's. Glassy ones have 0.15 to 0.4 of it, and some lie between.", "The hybrid's gaps of these glasses can miss those of real films by about 2 eV either way. Silica's is 9.9 eV against a measured 8.9 (Afanas'ev and Stesmans, 2000)."], "quench_ps": 14.4, "partly_crystallised": false, "density_g_cm3": 2.591, "optical_permittivity_zz": 2.202, "gap_ev": {"r2scan": 5.559, "hse06": 6.74, "dielectric_dependent_pbe0": 9.739, "dielectric_dependent_pbe0_with_vibrations": 8.566}, "cations": {"Hf": {"anions_around": 6.667, "median_bond_angstrom": 2.128}, "P": {"anions_around": 4.0, "median_bond_angstrom": 1.56}}, "largest_force_left_ev_angstrom": 0.386, "structure_from_learned_potential": {"lattice_angstrom": [[12.325, 0.0, 0.0], [0.0, 12.325, 0.0], [0.0, 0.0, 12.325]], "sites_fractional": [["O", 0.126, 0.8297, 0.7369], ["Hf", 0.651, 0.6663, 0.5824], ["P", 0.1648, 0.936, 0.4195], ["O", 0.9209, 0.6218, 0.6811], ["P", 0.7715, 0.4813, 0.1148], ["O", 0.5602, 0.5403, 0.5287], ["P", 0.0026, 0.1549, 0.9534], ["O", 0.5655, 0.4957, 0.928], ["O", 0.8571, 0.1866, 0.5588], ["O", 0.5057, 0.7168, 0.673], ["O", 0.1178, 0.378, 0.7778], ["P", 0.7984, 0.2673, 0.6487], ["O", 0.8339, 0.3834, 0.3802], ["O", 0.7468, 0.0198, 0.4872], ["O", 0.8564, 0.8986, 0.7729], ["O", 0.9274, 0.2595, 0.9395], ["O", 0.1701, 0.0769, 0.7067], ["O", 0.034, 0.1272, 0.2353], ["Hf", 0.1001, 0.6759, 0.38], ["P", 0.4509, 0.7617, 0.573], ["P", 0.1979, 0.2288, 0.4345], ["P", 0.8071, 0.8683, 0.1021], ["O", 0.227, 0.1865, 0.5523], ["O", 0.7227, 0.6423, 0.7273], ["O", 0.1227, 0.8215, 0.441], ["O", 0.6243, 0.9229, 0.3009], ["O", 0.7233, 0.5696, 0.0413], ["P", 0.0104, 0.1077, 0.356], ["P", 0.2463, 0.0673, 0.604], ["O", 0.1952, 0.7866, 0.93], ["O", 0.2929, 0.7063, 0.0829], ["O", 0.7205, 0.2111, 0.7157], ["O", 0.8471, 0.408, 0.0393], ["O", 0.8696, 0.5499, 0.174], ["O", 0.2382, 0.4452, 0.622], ["O", 0.9444, 0.0545, 0.9696], ["P", 0.2037, 0.4703, 0.7567], ["O", 0.7312, 0.2315, 0.0189], ["P", 0.0281, 0.2372, 0.1631], ["P", 0.8369, 0.6218, 0.7717], ["O", 0.2545, 0.9562, 0.3473], ["O", 0.859, 0.7099, 0.8635], ["O", 0.0842, 0.1637, 0.8573], ["O", 0.0396, 0.4362, 0.5651], ["P", 0.8834, 0.837, 0.8686], ["P", 0.7927, 0.1249, 0.4668], ["O", 0.8888, 0.1203, 0.3727], ["O", 0.2136, 0.6737, 0.268], ["O", 0.5056, 0.0026, 0.9853], ["O", 0.3371, 0.785, 0.5556], ["P", 0.1556, 0.4501, 0.529], ["O", 0.7652, 0.5713, 0.4916], ["O", 0.4223, 0.4417, 0.4079], ["O", 0.7401, 0.3528, 0.5649], ["O", 0.9016, 0.2411, 0.1393], ["O", 0.1572, 0.8601, 0.1224], ["O", 0.5364, 0.5614, 0.125], ["O", 0.5397, 0.7647, 0.4877], ["O", 0.8199, 0.8674, 0.976], ["O", 0.6229, 0.3902, 0.4054], ["P", 0.5252, 0.6285, 0.2264], ["O", 0.3047, 0.48, 0.8153], ["O", 0.0056, 0.837, 0.9098], ["P", 0.8301, 0.6681, 0.4514], ["P", 0.2925, 0.6264, 0.1841], ["P", 0.7379, 0.3452, 0.4367], ["O", 0.5834, 0.7043, 0.981], ["O", 0.0465, 0.9917, 0.3806], ["O", 0.7722, 0.7617, 0.5077], ["O", 0.7045, 0.4223, 0.1907], ["O", 0.1678, 0.5517, 0.4597], ["O", 0.5958, 0.7319, 0.2264], ["P", 0.5927, 0.8639, 0.2049], ["P", 0.8801, 0.6661, 0.2193], ["P", 0.532, 0.481, 0.423], ["O", 0.4828, 0.878, 0.1495], ["O", 0.2877, 0.513, 0.1557], ["O", 0.3577, 0.0352, 0.6184], ["O", 0.894, 0.3287, 0.6947], ["O", 0.9963, 0.6848, 0.2475], ["O", 0.717, 0.2162, 0.4178], ["O", 0.1493, 0.9763, 0.8832], ["O", 0.952, 0.6614, 0.4571], ["O", 0.3381, 0.8904, 0.015], ["O", 0.6807, 0.8691, 0.1087], ["P", 0.2406, 0.8201, 0.0493], ["P", 0.1202, 0.8535, 0.8515], ["Hf", 0.9858, 0.4646, 0.7225], ["O", 0.0682, 0.1913, 0.4299], ["O", 0.0761, 0.3303, 0.2153], ["O", 0.1216, 0.5646, 0.7405], ["O", 0.4065, 0.6625, 0.2454], ["O", 0.5682, 0.5681, 0.3283], ["O", 0.0783, 0.1941, 0.0539], ["O", 0.3679, 0.0531, 0.1403], ["P", 0.5933, 0.5872, 0.9963], ["P", 0.8363, 0.2796, 0.0318], ["O", 0.2586, 0.1894, 0.3429], ["O", 0.8575, 0.513, 0.8277], ["P", 0.4258, 0.9773, 0.0695], ["O", 0.8691, 0.9423, 0.1688], ["P", 0.1887, 0.0882, 0.8338], ["O", 0.187, 0.3538, 0.449], ["O", 0.8363, 0.7411, 0.1296], ["O", 0.1679, 0.9914, 0.5358], ["O", 0.2915, 0.1278, 0.8716], ["O", 0.8048, 0.6803, 0.3203]]}, "structure_after_r2scan": {"lattice_angstrom": [[12.06, -0.81, -0.859], [-0.81, 12.118, -0.337], [-0.859, -0.337, 11.61]], "sites_fractional": [["O", 0.146, 0.872, 0.7702], ["Hf", 0.6604, 0.6843, 0.459], ["P", 0.1686, 0.9783, 0.439], ["O", 0.9285, 0.6581, 0.6469], ["P", 0.7534, 0.4691, 0.0516], ["O", 0.5854, 0.5222, 0.4407], ["P", 0.0209, 0.1789, 0.0144], ["O", 0.5293, 0.4496, 0.8045], ["O", 0.8287, 0.1736, 0.6067], ["O", 0.5457, 0.7903, 0.5101], ["O", 0.1042, 0.4237, 0.8025], ["P", 0.7785, 0.2728, 0.6769], ["O", 0.822, 0.3324, 0.4003], ["O", 0.7245, 0.9784, 0.5192], ["O", 0.9002, 0.0004, 0.8085], ["O", 0.9174, 0.2344, 0.9558], ["O", 0.1731, 0.1296, 0.7546], ["O", 0.9711, 0.1817, 0.2789], ["Hf", 0.1604, 0.7032, 0.3671], ["P", 0.449, 0.7691, 0.4087], ["P", 0.187, 0.2684, 0.4837], ["P", 0.8236, 0.8439, 0.0898], ["O", 0.2518, 0.225, 0.5957], ["O", 0.7175, 0.6693, 0.6314], ["O", 0.1259, 0.8558, 0.4296], ["O", 0.6707, 0.7731, 0.2989], ["O", 0.6886, 0.5368, 0.9657], ["P", 0.9916, 0.129, 0.3958], ["P", 0.2508, 0.1087, 0.6563], ["O", 0.2051, 0.8385, 0.9854], ["O", 0.2965, 0.7054, 0.095], ["O", 0.7148, 0.2305, 0.765], ["O", 0.7868, 0.3699, 0.9739], ["O", 0.877, 0.5444, 0.0832], ["O", 0.2411, 0.5275, 0.6871], ["O", 0.998, 0.0666, 0.0494], ["P", 0.1971, 0.5267, 0.8188], ["O", 0.726, 0.1646, 0.0242], ["P", 0.9996, 0.2982, 0.2207], ["P", 0.8289, 0.6713, 0.7102], ["O", 0.271, 0.0225, 0.3972], ["O", 0.8439, 0.7912, 0.7785], ["O", 0.1053, 0.2044, 0.9261], ["O", 0.0404, 0.4872, 0.5814], ["P", 0.8941, 0.8952, 0.8614], ["P", 0.7715, 0.09, 0.5011], ["O", 0.8773, 0.0863, 0.4284], ["O", 0.2427, 0.6078, 0.2657], ["O", 0.5552, 0.0223, 0.211], ["O", 0.3299, 0.7672, 0.4338], ["P", 0.1635, 0.5058, 0.5688], ["O", 0.788, 0.5733, 0.4228], ["O", 0.41, 0.3751, 0.3977], ["O", 0.7026, 0.3196, 0.5686], ["O", 0.8811, 0.3028, 0.1496], ["O", 0.1853, 0.8253, 0.2068], ["O", 0.4984, 0.4592, 0.018], ["O", 0.4777, 0.672, 0.3375], ["O", 0.8176, 0.8822, 0.9626], ["O", 0.6035, 0.326, 0.3703], ["P", 0.4851, 0.5124, 0.1341], ["O", 0.2995, 0.537, 0.902], ["O", 0.0124, 0.866, 0.9244], ["P", 0.8758, 0.6689, 0.406], ["P", 0.2493, 0.5839, 0.139], ["P", 0.7142, 0.2944, 0.436], ["O", 0.5301, 0.6455, 0.9187], ["O", 0.054, 0.0299, 0.3777], ["O", 0.8322, 0.7701, 0.4547], ["O", 0.7096, 0.4367, 0.1562], ["O", 0.1948, 0.5925, 0.4882], ["O", 0.5731, 0.6221, 0.1533], ["P", 0.6181, 0.7481, 0.1767], ["P", 0.9212, 0.6517, 0.1642], ["P", 0.5199, 0.4196, 0.3728], ["O", 0.5193, 0.8135, 0.14], ["O", 0.1535, 0.5215, 0.0638], ["O", 0.3599, 0.0784, 0.6952], ["O", 0.8797, 0.3619, 0.7088], ["O", 0.0409, 0.6547, 0.2101], ["O", 0.69, 0.1591, 0.4254], ["O", 0.1744, 0.0239, 0.9361], ["O", 0.9996, 0.6623, 0.4233], ["O", 0.3611, 0.9118, 0.1335], ["O", 0.7003, 0.774, 0.0856], ["P", 0.2546, 0.8196, 0.1134], ["P", 0.1342, 0.8985, 0.8896], ["Hf", 0.9755, 0.514, 0.7325], ["O", 0.0547, 0.2166, 0.4941], ["O", 0.0476, 0.3931, 0.2995], ["O", 0.1178, 0.619, 0.8105], ["O", 0.365, 0.5333, 0.138], ["O", 0.516, 0.4411, 0.2337], ["O", 0.072, 0.2657, 0.1242], ["O", 0.459, 0.8776, 0.3296], ["P", 0.5498, 0.53, 0.904], ["P", 0.8141, 0.2556, 0.0227], ["O", 0.2075, 0.2323, 0.3696], ["O", 0.8379, 0.5823, 0.7981], ["P", 0.4822, 0.9189, 0.2111], ["O", 0.8571, 0.9249, 0.1875], ["P", 0.2072, 0.1441, 0.8919], ["O", 0.196, 0.3937, 0.5148], ["O", 0.8998, 0.7469, 0.0791], ["O", 0.1614, 0.0245, 0.5706], ["O", 0.3177, 0.1991, 0.9399], ["O", 0.8466, 0.6705, 0.257]]}, "run_times": ["r²SCAN and HSE06 on the channel's crystal in our DFT code (8 atoms): 44 s on 16 vCPUs (Intel Xeon).", "melt, quench and vibrations of the glass with PET-MAD, 6 runs (107 atoms): 2,508 to 2,619 s each on 4 vCPUs (AMD EPYC).", "r²SCAN relaxation of the glass in our DFT code, 6 runs (107 atoms): 429 to 899 s each on 16 vCPUs (AMD EPYC, Intel Xeon).", "levels of the glass in our DFT code, once with HSE06 and twice with dielectric-dependent PBE0, 6 runs (107 atoms): 278 to 500 s each on 16 vCPUs (AMD EPYC, Intel Xeon).", "melt and quench of the insulator on the channel with PET-MAD, 10 runs (242 atoms): 1,237 to 1,481 s each on 16 vCPUs (AMD EPYC).", "r²SCAN relaxation of the stack in our DFT code, 10 runs (242 atoms): 450 to 1,274 s each on 16 vCPUs (AMD EPYC, Intel Xeon)."]}